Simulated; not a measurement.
{"formula": "Sc2Ni3Sn2", "space_group": "R3m", "property": "relaxed structure and formation energy", "method": {"name": "r²SCAN", "program": "dft", "known_error": "On magnetic metals in our tests, it missed measured formation enthalpies by 0.08 eV per atom and volumes by 2% on average. Its competing phases and elements may have used any of our builds. Put on one zero, their energies agreed within 0.13 meV per atom in nine of ten, but about one magnetic run in fifty ended in another state."}, "notes": ["A learned potential took the relaxation's first steps, and DFT finished it. No distortion of lower symmetry was looked for, except any that an order of spins or orbitals brings, so the crystal may be unstable against one.", "The values with spin–orbit coupling rest on a further run, with no atom moved and the spins started along c. All the others leave it out.", "The hull is built from a list of measured and predicted phases of these elements, in the same method. Most of those were relaxed by a learned potential and then loosely by DFT, which in a few left the potential's cell as it was.", "In our tests the cohesive energies of 22 transition metals missed by 0.4 eV per atom on average, and a compound carries its elements' errors in proportion.", "The states at the Fermi level are averaged over about 0.1 eV.", "A label such as Sc1 counts that element's sites, in the structure's order.", "The formation energy is relative to hcp Sc (ferromagnetic in r²SCAN, unlike the real metal; the moments lower that metal by about 40 meV per Sc atom), ferromagnetic fcc Ni and grey Sn.", "Our list of phases has no other structure of this formula, so none was compared.", "r²SCAN puts grey tin, the reference for Sn, about 0.1 eV per atom too far below white tin, the metal (against the real difference in Mehl et al., arXiv:2010.07168). So a metal's formation energy can be about 0.1 eV too high for each Sn atom, as our fit to measured intermetallics also finds, with a wide scatter. That changes its energy above the hull only where elemental Sn is a competing phase."], "caution": "Some of these results are doubtful; see the notes after them.", "structure": {"cell": {"a": 4.364, "c": 21.285}, "sites": [["Sc", "3a", 0, 0, 0], ["Sc", "3a", 0, 0, 0.4914], ["Ni", "3a", 0, 0, 0.1234], ["Ni", "3a", 0, 0, 0.6182], ["Ni", "3a", 0, 0, 0.8726], ["Sn", "3a", 0, 0, 0.248], ["Sn", "3a", 0, 0, 0.7448]], "relaxed_in": "r²SCAN", "before_relaxation": {"source": "a guess, made by putting other elements into another crystal's structure, and relaxing or resizing it with learned potentials", "space_group": "R3m", "cell": {"a": 4.369, "c": 21.266}, "sites": [["Sc", "3a", 0, 0, 0], ["Sc", "3a", 0, 0, 0.4919], ["Ni", "3a", 0, 0, 0.1233], ["Ni", "3a", 0, 0, 0.6189], ["Ni", "3a", 0, 0, 0.8727], ["Sn", "3a", 0, 0, 0.2478], ["Sn", "3a", 0, 0, 0.7453]]}}, "values": {"formation_energy_eV_per_atom": -0.606, "energy_above_hull_meV_per_atom": 1, "cohesive_energy_eV_per_atom": 4.68, "band_gap_eV": 0.0, "states_at_fermi_level_per_eV_per_atom": 0.6, "unenhanced_sommerfeld_coefficient_mJ_per_K2_per_mol_of_atoms": 1.41, "density_g_per_cm3": 7.14, "volume_Å3_per_atom": 16.72, "magnetic_order": "antiferromagnetic", "kind_of_order_is_decided_in_this_method": true, "net_moment_μB_per_formula_unit": 0.0, "formation_energy_with_spin_orbit_eV_per_atom": -0.605, "band_gap_with_spin_orbit_eV": 0.0, "states_at_fermi_level_with_spin_orbit_per_eV_per_atom": 0.6, "dimensions_of_bonding": 3, "is_polar": true, "nearest_neighbours_Å": {"Sc–Ni": 2.63, "Ni–Sn": 2.64}, "neighbours": {"Sc1": "5 Ni (1 at 2.63, 1 at 2.71 and 3 at 2.72 Å) and 6 Sn (3 at 3.02 and 3 at 3.11 Å)", "Sc2": "7 Ni (3 at 2.63, 1 at 2.70 and 3 at 2.72 Å) and 6 Sn (3 at 3.04 and 3 at 3.16 Å)", "Ni1": "4 Sc at 2.63 Å, 4 Sn (1 at 2.65 and 3 at 2.70 Å) and 3 Ni at 3.07 Å", "Ni2": "4 Sn (3 at 2.64 and 1 at 2.70 Å), 4 Sc (1 at 2.70 and 3 at 2.72 Å) and 3 Ni at 3.03 Å", "Ni3": "4 Sn (3 at 2.67 and 1 at 2.72 Å), 4 Sc (1 at 2.71 and 3 at 2.72 Å) and 6 Ni (3 at 3.03 and 3 at 3.07 Å)", "Sn1": "7 Ni (3 at 2.64, 1 at 2.65 and 3 at 2.67 Å) and 6 Sc (3 at 3.11 and 3 at 3.16 Å)", "Sn2": "5 Ni (4 at 2.70 and 1 at 2.72 Å) and 6 Sc (3 at 3.02 and 3 at 3.04 Å)"}, "lowest_mixture_of_other_formulas": [{"formula": "Sc3Ni4Sn3", "space_group": "P3m1", "share_of_atoms": 0.893, "formation_energy_eV_per_atom": -0.634, "structure_is_from": "our own calculations"}, {"formula": "ScNi4Sn", "space_group": "F-43m", "share_of_atoms": 0.107, "formation_energy_eV_per_atom": -0.379, "structure_is_from": "the Materials Project"}], "energy_above_that_mixture_meV_per_atom": 1}, "notes_on_the_results": {"notes": ["The relaxed crystal is itself among the listed phases, one built by analogy with a form of Mg₂Ni₃Sn₂.", "DFT often gives a metal weak moments that the real one lacks, so this one's may not be real."]}, "run_times": {"relaxation_and_ground_state": ["The learned potential PET-OMat, first guess at the structure, which DFT may not use (7 atoms): 10 s on 4 vCPUs (AMD EPYC).", "r²SCAN single point, 11 runs: from 10 s (7 atoms, 256 k-points, light settings) to 42 s (7 atoms, 864 k-points, spin-polarised) on 4 vCPUs (AMD EPYC), summing to 4.2 min.", "r²SCAN single point, 9 runs (14 atoms, spin-polarised): from 17 s to 24 s (both of those: 128 k-points, light settings) on 16 vCPUs (AMD EPYC), summing to 3.1 min.", "r²SCAN relaxation (7 atoms, 392 k-points, spin-polarised, 4 steps): 14 s on 16 vCPUs (AMD EPYC).", "r²SCAN single point with band energies (14 atoms, 432 k-points, bands at 111 k-points, spin-polarised): 47 s on 16 vCPUs (AMD EPYC).", "r²SCAN single point with density of states (14 atoms, 100 k-points, 800-point k-mesh for the density of states, spin-polarised): 21 s on 16 vCPUs (AMD EPYC).", "r²SCAN+SOC single point with density of states (14 atoms, 100 k-points, 800-point k-mesh for the density of states): 78 s on 16 vCPUs (AMD EPYC).", "Together these used 1.8 vCPU-hours."]}}